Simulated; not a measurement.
{"formula": "ScCu4Si2", "space_group": "P4_2/mnm", "property": "orbital make-up of the electronic states", "method": {"name": "r²SCAN, with Löwdin's projections of the states", "program": "our DFT code", "known_error": "In our tests on 61 crystals, our DFT code and VASP agreed within 0.05 eV on a centre and 1 point on a share nine times in ten, but another choice of orbitals often changes a share by 10 to 60% of itself, and typically moves a centre by 0.1 eV, or by 0.3 for an early metal's d and 0.7 for a metal's p."}, "notes": ["Our DFT code projects the states on free atoms' orbitals, made orthogonal by Löwdin's method, and our own script averages over energy, so counts and shares are approximate.", "A shell's centre is the mean energy of the middle 80% of its filled states, over all its element's atoms, and its marks are the means around their 10% and 90% points. Its count includes its share of the bonds, so a formally empty shell has one too.", "Energies are from the Fermi level, and states are counted down to −12 eV, or −17 for Sc 3d and Si 3p. A shell may have gaps between its marks, so its centre is a mean and needn't be a level. Weight in a distant band can pull a mark far out, and the centre too.", "Densities of states are of both spins, and are converged to about 5%, except beside narrow peaks and in dips. Those at the Fermi level are averaged over about 0.1 eV, so beside a steep edge they take in its tail.", "The rest of the states lies in shells that aren't named, such as most elements' outer s, or in no orbital, as between the atoms. Most metals' empty p shells aren't projected on, so their neighbours' counts and shares take in part of that weight.", "The d shell of Sc is wide enough to take in part of the neighbours' states, so its weight in the filled states and at the Fermi level can be too high."], "structure": {"cell": {"a": 7.062, "c": 3.798}, "sites": [["Sc", "2a", 0, 0, 0], ["Cu", "8i", 0.1555, 0.5925, 0], ["Si", "4f", 0.2838, 0.2838, 0]], "relaxed_in": "r²SCAN", "starting_structure": "a calculated one from the Alexandria database"}, "values": {"filled_shells": {"Sc 3d": {"electrons_per_atom": 2.0, "centre_eV": -2.08, "lower_mark_eV": -6.7, "upper_mark_eV": -0.3}, "Cu 3d": {"electrons_per_atom": 9.7, "centre_eV": -3.63, "lower_mark_eV": -5.0, "upper_mark_eV": -2.4}, "Si 3p": {"electrons_per_atom": 3.5, "centre_eV": -3.56, "lower_mark_eV": -6.4, "upper_mark_eV": -0.6}}, "states_at_the_fermi_level_per_eV_per_atom": 0.35, "mean_states_per_eV_per_atom_in_ranges_from_the_fermi_level": {"−1.5 to 0 eV": 0.48, "−0.3 to 0 eV": 0.43, "0 to 0.3 eV": 0.22, "0 to 1.5 eV": 0.27}, "shares_at_the_fermi_level_percent": {"Si 3p": 39, "Sc 3d": 27, "Cu 3d": 21, "the rest": 14}, "states_at_the_fermi_level_per_eV_per_atom_of_its_element": {"Sc 3d": 0.65, "Cu 3d": 0.13, "Si 3p": 0.47}}, "ground_state": {"method": "r²SCAN", "program": "our DFT code", "energy_above_hull_meV_per_atom": 13, "magnetic_order": "none"}, "notes_on_the_results": {"notes": ["Within 1.5 eV of the Fermi level the density of states, per eV and atom and averaged over about 0.1 eV, is highest (0.57) at −1.30 eV. Within 1.5 eV of the Fermi level it is lowest (0.16) at the upper end of that range."]}, "run_times": {"this_property": ["Our DFT code, r²SCAN single point with density of states (14 atoms, 225 k-points, 1,700-point k-mesh for the density of states): 24 s on 16 vCPUs (AMD EPYC)."]}}